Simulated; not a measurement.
{"formula": "SrIrIn", "space_group": "C2/m", "property": "electric field gradients and quadrupole couplings", "method": {"name": "r²SCAN", "program": "dft", "known_error": "These runs use's own PAW data, which differ from the ground state's."}, "notes": ["The gradients are for atoms at rest. Vzz is the tensor's principal value of largest size. A coupling is the size of eQVzz/h, for the isotope's tabulated quadrupole moment Q (Stone, IAEA, INDC(NDS)-0833, 2021).", "Spin–orbit coupling is left out, which can move the gradients at and beside Ir and In. In our tests it moved some heavy elements' by next to nothing, and Bi's in Bi₂Se₃ by over half."], "caution": "Some of these results are doubtful; see the notes after them.", "structure": {"cell": {"a": 11.387, "b": 4.446, "c": 7.675, "beta": 129.36}, "sites": [["Sr", "4i", 0.0726, 0, 0.3209], ["Ir", "4i", 0.369, 0, 0.3213], ["In", "4i", 0.3052, 0, 0.9052]], "relaxed_in": "r²SCAN", "starting_structure": "a guess, made by putting other elements into another crystal's structure, and relaxing or resizing it with learned potentials"}, "values": {"sites": {"Sr": {"Vzz_1e21_V_per_m2": 5.25, "asymmetry": 0.71, "isotope": "87Sr", "quadrupole_coupling_size_MHz": 38.7, "highest_NQR_line_MHz": 6.18}, "Ir": {"Vzz_1e21_V_per_m2": 5.16, "asymmetry": 0.33, "Vzz_axis": "towards a neighbouring Ir", "isotope": "191Ir", "quadrupole_coupling_size_MHz": 102, "highest_NQR_line_MHz": 51.8}, "In": {"Vzz_1e21_V_per_m2": 8.35, "asymmetry": 0.32, "isotope": "115In", "quadrupole_coupling_size_MHz": 156, "highest_NQR_line_MHz": 25.8}}}, "ground_state": {"method": "r²SCAN", "program": "dft", "energy_above_hull_meV_per_atom": 13, "magnetic_order": "none"}, "notes_on_the_results": {"notes": ["By Löwdin's projections in the DFT code, Ir's d orbitals hold 8.15 electrons, and dxy + dx²−y² − (dxz + dyz)/2 − dz² is +0.29, with z along the axis of Vzz. These counts move charge from anions to cations, so they compare only between sites with like neighbours, and to about 0.03 electron. A positive imbalance makes Vzz more positive, but uneven p orbitals, which aren't counted, often outweigh it.", "The gradient at Ir is less sure than the known error says.", "At Sr and In, a coarser mesh of k-points may change the gradient by up to a quarter, or by 0.04 × 10²¹ V/m² where it is small.", "The remaining notes are on the crystal's structure and ground state.", "Learned potentials relaxed some other structures of this formula and put them higher, and DFT didn't calculate them, so one may still be lower."]}, "run_times": {"this_property": ["r²SCAN single point with electric field gradients (6 atoms, 2,673 k-points): 99 s on 4 vCPUs (Intel Xeon).", "r²SCAN single point with electric field gradients on a coarser k-mesh as a check (6 atoms, 1,323 k-points): 74 s on 4 vCPUs (Intel Xeon).", "r²SCAN single point (6 atoms, 672 k-points): 32 s on 4 vCPUs (AMD EPYC).", "Together these used 14 vCPU-minutes."]}}